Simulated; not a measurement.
{"formula": "C24H24FeN6O2Se2", "space_group": "P-1", "property": "magnetic ground state among collinear orders", "method": {"name": "r²SCAN+rVV10", "program": "dft", "known_error": "On insulators without a U in our tests, it told rightly whether a magnet has a net moment or is an antiferromagnet in 124 of 135, missed measured ordered moments by 0.4 μB on average, and gave an order to 9 of 22 that really have none. Its competing phases and elements may have used any of our builds. Put on one zero, their energies agreed within 0.13 meV per atom in nine of ten, but about one magnetic run in fifty ended in another state."}, "notes": ["The moments are spins alone, and a site's is that within a sphere whose radius is about 0.4 of its atom's shortest bond.", "Without a U, the gap in r²SCAN+rVV10 of a compound with moments on an open d shell can be several times too narrow."], "caution": "Some of these results are doubtful; see the notes after them.", "structure": {"cell": {"a": 8.467, "b": 8.696, "c": 9.03, "alpha": 93.65, "beta": 111.52, "gamma": 97.17}, "sites": [["N", "2i", 0.0594, 0.7511, 0.3842], ["N", "2i", 0.1591, 0.8346, 0.056], ["N", "2i", 0.1858, 0.1582, 0.2145], ["H", "2i", 0.0297, 0.3254, 0.1868], ["H", "2i", 0.0529, 0.1471, 0.7592], ["H", "2i", 0.0509, 0.5738, 0.2191], ["H", "2i", 0.0834, 0.9205, 0.5663], ["H", "2i", 0.2586, 0.7814, 0.7845], ["H", "2i", 0.3337, 0.1359, 0.7814], ["H", "2i", 0.3296, 0.5258, 0.7157], ["H", "2i", 0.3392, 0.2446, 0.9569], ["H", "2i", 0.36, 0.0048, 0.2621], ["H", "2i", 0.365, 0.0452, 0.9593], ["H", "2i", 0.4756, 0.3901, 0.6254], ["H", "2i", 0.4479, 0.8514, 0.4718], ["Fe", "1a", 0, 0, 0], ["C", "2i", 0.0994, 0.6142, 0.3461], ["C", "2i", 0.1178, 0.8092, 0.5387], ["C", "2i", 0.1467, 0.2905, 0.2657], ["C", "2i", 0.1985, 0.5272, 0.4601], ["C", "2i", 0.216, 0.7317, 0.6606], ["C", "2i", 0.2231, 0.7219, 0.0566], ["C", "2i", 0.2454, 0.38, 0.4124], ["C", "2i", 0.2556, 0.5889, 0.621], ["C", "2i", 0.2982, 0.1299, 0.8862], ["C", "2i", 0.3305, 0.1105, 0.3089], ["C", "2i", 0.3926, 0.326, 0.5103], ["C", "2i", 0.4355, 0.1903, 0.4569], ["O", "2i", 0.1185, 0.0791, 0.8388], ["Se", "2i", 0.3145, 0.5509, 0.0493]], "relaxed_in": "r²SCAN+rVV10", "starting_structure": "a measured one from the Crystallography Open Database"}, "values": {"magnetic_order": "ferromagnetic", "kind_of_order_is_decided_in_this_method": false, "net_moment_μB_per_formula_unit": 4.0, "magnetisation_T": 0.076, "site_moments_μB": {"Fe": 3.43}, "list_of_orders": [{"order": "spins opposed in all of the Fe–Fe pairs at 8.47 Å, all at 8.70 Å and all at 9.03 Å", "energy_meV_per_magnetic_atom": -0.1}, {"order": "spins opposed in all of the Fe–Fe pairs at 8.47 Å, all at 8.70 Å and none at 9.03 Å", "energy_meV_per_magnetic_atom": -0.1}, {"order": "spins opposed in none of the Fe–Fe pairs at 8.47 Å, all at 8.70 Å and none at 9.03 Å", "energy_meV_per_magnetic_atom": -0.1}, {"order": "spins opposed in none of the Fe–Fe pairs at 8.47 Å, none at 8.70 Å and all at 9.03 Å", "energy_meV_per_magnetic_atom": 0.0}, {"order": "parallel spins", "energy_meV_per_magnetic_atom": 0}]}, "ground_state": {"method": "r²SCAN+rVV10", "program": "dft", "energy_above_hull_meV_per_atom": 230}, "notes_on_the_results": {"notes": ["By their coarse meshes of k-points, the list's energies can be several meV off.", "Its volume ends 5% smaller than in the measured structure from which it began. The calculation leaves out thermal and zero-point expansion.", "The magnetic order is undecided, since the lowest states are too close to rank with confidence. One of them has opposed spins and no net moment, and the values are for another. The spins lie 8.5 Å or more apart and hardly couple, so they would be paramagnetic at all but the lowest temperatures.", "No state is clearly lower than this one, of those found from nine collinear starts. The list's distances and energies, per Fe, are from rougher runs with fewer k-points, on the structure relaxed from parallel spins. With the full k-points, and relaxed only where that promised a gain, the best other state lies 0.1 meV per Fe lower. That is so slight that parallel spins are shown by convention. In the rougher runs, an opposed order at −0.1 meV per Fe has a gap in r²SCAN+rVV10 that is 0.07 eV wider than parallel spins'. The list leaves out further states, from 0.0 up.", "Other spin states of Fe were relaxed from the one that is given, of a net 4 μB per Fe, with any net moment held. They kept its symmetry, so another distortion could lower them. The state without spin polarisation lies 151 meV per Fe higher. The state of 2 μB lies 508 meV per Fe higher."]}}